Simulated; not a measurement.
{"formula": "K2MgBr3F", "space_group": "Immm", "property": "spin–orbit splittings at the band edges", "method": {"name": "r²SCAN with spin–orbit coupling", "program": "dft", "known_error": "In our tests on 11 semiconductors with no atom heavier than tellurium, r²SCAN's split-off energies were typically 5% under the measured ones (in Carrier and Wei, arXiv:cond-mat/0403409), while its gaps are usually too narrow, and its spin splittings have had only one test against measurement (Sakano et al., arXiv:1205.3005)."}, "notes": ["The bands, and so the gap, were made self-consistent with spin–orbit coupling, with no atom moved.", "The crystal has an inversion, which with time reversal keeps every level twofold, so no band's spins are split.", "The remaining notes are on the crystal's structure and ground state.", "The gap of a halide in r²SCAN+rVV10 is typically 25 to 35% too narrow, by our tests."], "values": {"r²SCAN_gap_without_the_coupling_eV": 4.85, "r²SCAN_gap_with_the_coupling_eV": 4.81, "valence_top_at": "Γ", "conduction_bottom_at": "Γ", "valence_spin_splitting_meV": 0, "valence_spin_splitting_coefficient_α_eV_Å": 0, "conduction_spin_splitting_meV": 0, "conduction_spin_splitting_coefficient_α_eV_Å": 0}, "structure": {"cell": {"a": 3.942, "b": 5.336, "c": 17.113}, "sites": [["K", "4i", 0, 0, 0.3496], ["Mg", "2a", 0, 0, 0], ["Br", "2d", 0.5, 0, 0.5], ["Br", "4i", 0, 0, 0.1604], ["F", "2b", 0, 0.5, 0.5]], "relaxed_in": "r²SCAN+rVV10", "starting_structure": "a calculated one from the Alexandria database"}, "ground_state": {"method": "r²SCAN+rVV10", "program": "dft", "energy_above_hull_meV_per_atom": 59, "magnetic_order": "none"}, "notes_on_the_results": {"notes": ["Without the coupling, neither edge is a threefold level that lies clear of the other bands, so no split-off energy is given."]}, "run_times": {"this_property": ["r²SCAN single point, 2 runs (7 atoms): 5 s (64 k-points) and 12 s (240 k-points) on 4 vCPUs (Intel Xeon).", "r²SCAN single point with band energies, 2 runs (7 atoms, 64 k-points): 8 s (bands at 4 k-points) and 15 s (bands at 78 k-points) on 4 vCPUs (Intel Xeon).", "r²SCAN+SOC single point with band energies (7 atoms, 64 k-points, with a search for the band edges over many further k-points): 13 s on 16 vCPUs (Intel Xeon).", "Together these used 6.1 vCPU-minutes."]}}